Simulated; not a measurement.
{"formula": "Er5Ge3C", "space_group": "P6_3/mcm", "property": "phonon-limited electrical resistivity", "method": {"name": "An attempt at harmonic phonons and their coupling to the electrons by linear response in r²SCAN, without spin–orbit coupling", "program": "our DFT code", "known_error": "In our tests, several metals that have been made had an imaginary phonon in PBEsol, and of the 48 that didn't, three had one in r²SCAN."}, "notes": ["The remaining notes are on the crystal's structure and ground state.", "Er is calculated as trivalent, with its 4f electrons held in the core, so their moment and levels are left out. Its PAW file is pslibrary's, regenerated with an added f projector that was set by agreement with VASP."], "values": {"resistivity_300K_microohm_cm": null}, "structure": {"cell": {"a": 8.357, "c": 6.41}, "sites": [["Er", "4d", "1/3", "2/3", 0], ["Er", "6g", 0.2199, 0, 0.25], ["Ge", "6g", 0.5895, 0, 0.25], ["C", "2b", 0, 0, 0]], "relaxed_in": "r²SCAN", "starting_structure": "a calculated one from the Materials Project"}, "ground_state": {"method": "r²SCAN", "program": "our DFT code", "energy_above_hull_meV_per_atom": 15, "magnetic_order_without_4f_moments": "none"}, "notes_on_the_results": {"notes": ["No value is given. In r²SCAN it has an imaginary harmonic phonon, of 2.2i meV at q = (0.5, 0, 0) in the reciprocal axes of the cell that is given. The crystal may distort, or be held by its atoms' own motion, or the functional may be wrong. A mode this small can also come from too few k-points. In that phonon, Er has 52% of the atoms' mean square displacement and Ge 46%. That displacement is 60% along c and 40% in the plane of a and b. Of the mean square motion between Er and its nearest neighbours (Er, Ge and C), 1% is along the bonds and the rest across them."]}, "run_times": {"this_property": ["Our DFT code, r²SCAN single point, 2 runs (18 atoms): 15 s (36 k-points) and 37 s (288 k-points) on 4 vCPUs (AMD EPYC).", "Our DFT code, r²SCAN relaxation (18 atoms, 150 k-points, 3 steps): 11 s on 16 vCPUs (AMD EPYC).", "Our DFT code, r²SCAN DFPT electron–phonon coupling with its ground state, Boltzmann resistivity and Eliashberg equations, completed despite an imaginary phonon (18 atoms, 6×6×6 k-mesh, 2×2×2 q-mesh, 14×14×14 fine k- and q-mesh): 21 min on 60 vCPUs (Intel Xeon).", "Together these used 21 vCPU-hours."]}}